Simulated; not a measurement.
{"formula": "Mg8Rh2Zn", "space_group": "C2/m", "property": "plasma frequency and Fermi velocity", "method": {"name": "r²SCAN", "program": "The DFT code and BoltzTraP2 26.3.1", "known_error": "In our tests on 28 metals, its plasma frequencies missed the measured ones by 13% in the median and were mostly too high, most of all in the magnets Fe and FeSn, at 1.7 and 2.6 times the measured."}, "notes": ["BoltzTraP2 interpolated the bands from 2130 irreducible k-points. The sums over the Fermi surface are at 300 K, without spin–orbit coupling. The plasma frequency is Drude's, unscreened. All electrons are taken to have one mean free path λ, which isn't calculated. Correlations that make electrons heavier are left out."], "structure": {"cell": {"a": 14.399, "b": 4.445, "c": 6.792, "beta": 112.82}, "sites": [["Mg", "4i", 0.1187, 0, 0.4571], ["Mg", "4i", 0.1776, 0, 0.9229], ["Mg", "4i", 0.3358, 0, 0.7683], ["Mg", "4i", 0.462, 0, 0.2673], ["Rh", "4i", 0.2915, 0, 0.3455], ["Zn", "2a", 0, 0, 0]], "relaxed_in": "r²SCAN", "starting_structure": "a calculated one from the Alexandria database"}, "values": {"plasma_frequency_eV": 4.61, "rms_fermi_velocity_1e5_m_per_s": 7.33, "resistivity_times_mean_free_path_1e-16_ohm_m2": 18.1, "lowest_plasma_frequency_eV": 3.85, "highest_plasma_frequency_eV": 5.16, "resistivity_times_mean_free_path_along_best_axis_1e-16_ohm_m2": 14.8, "resistivity_times_mean_free_path_along_worst_axis_1e-16_ohm_m2": 23.7}, "ground_state": {"method": "r²SCAN", "program": "dft", "energy_above_hull_meV_per_atom": 41, "magnetic_order": "none"}, "notes_on_the_results": {"notes": ["The plasma frequency is 5.16 eV along b, 4.73 at 13° from the normal to the ab plane and 3.85 at 13° from a, with a root mean square of 4.61. On their own k-mesh, these sums have 0.28 states per eV and atom at the Fermi level.", "The resistivity times λ is 14.8 × 10⁻¹⁶ Ω m² along b, 17.9 at 5° from the normal to the ab plane and 23.7 at 5° from a, with a harmonic mean of 18.1."]}, "run_times": {"this_property": ["r²SCAN single point with band energies, 8 runs (11 atoms, 243 k-points): from 11 s (bands at 112 k-points) to 23 s (bands at 1,065 k-points) on 16 vCPUs (AMD EPYC), summing to 2.2 min.", "BoltzTraP2, band interpolation and Boltzmann transport, 4 runs (11 atoms, 6 bands): from 9 s (282 irreducible k-points) to 25 s (2,130 irreducible k-points) on 4 vCPUs (AMD EPYC), summing to 54 s.", "Together these used 40 vCPU-minutes."]}}